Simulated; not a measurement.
{"what": "Modifying a surface, as before an etch: O replaced by 2 Cl, on bare bixbyite Y₂O₃(111)", "coverage": "3 exchanges in the cell, which is 1.5 per nm², or 3 for each (1×1) cell of the unreconstructed face", "series": "The coverage changes, through 1, 3, 6, 9 and 12 in the cell.", "method": "Plane-wave PAW DFT in our DFT code, with a smooth cutoff centred on 570 eV, a Γ-centred 2×2 mesh, a dipole correction, and Gaussian smearing of 0.02 eV, extrapolated to zero. Slabs and gases were relaxed in r²SCAN+rVV10. RPBE, rev-vdW-DF2 and HSE06 are single points on the r²SCAN+rVV10 structures and lattice, and of those only rev-vdW-DF2 has dispersion. The cell keeps the untreated lattice, so a modified layer can be strained. Energies have no zero-point, thermal or spin–orbit terms, and none is a barrier. Each slab's energy had a search for lower electronic states, spin-polarised ones included (a lighter one in HSE06). Each gas is the lowest of a few shapes, in each functional's own lowest spin, which needn't be the measured ground state.", "starting_surface": "Y₄₈O₇₂, over 194.0 Å². The slab was cut from the bulk crystal, with 3 trilayers, of which the lowest is held. Its back is bare and relaxed.", "search": "Basin hopping with short anneals, on the learned potentials PET-MAD-XS and PET-MAD-S (1.6), which have no spin, tried 7,960 structures, with the added atoms on the surface, in its bonds and beneath it. The lowest structures from other starting surfaces and with other added elements were also tried here, first on a learned potential. The surface's own atoms could move, but none was added or lost beyond the exchange, which fixes only the net composition. A structure didn't count if a molecule had come off, if two like added atoms had bonded, if one lay among the held atoms, or if it stood over 6 Å above the starting top. DFT calculated 16 of them and relaxed 9, with PET-MAD-S choosing the optimiser's steps. The lowest in this cell needn't be the real surface's form, nor one that it can reach.", "known_errors": "This surface's values haven't been checked against measurements. On elemental metals, r²SCAN+rVV10 overbound 14 measured adatoms by a mean 12% of their bonds (0.41 eV), and RPBE erred by 5%. Against nine measured enthalpies of reactions among main-group gases, the bare electronic energies were off by a mean 2% (0.16 eV) in r²SCAN+rVV10, 8% in RPBE, 5% in rev-vdW-DF2 and 2% in HSE06. Against four of tungsten's fluorides, which also lack spin–orbit coupling, r²SCAN+rVV10 overbound by a mean 7% (0.9 eV). Removal energies haven't been checked against measurements, and aren't etch rates. They can jump by several eV between coverages, with how well the hole heals. Of about 1,600 whose remaining atoms another calculation also reached, a fifth were over 10% lower with the rest in its lowest known form. RPBE's removal energies can be far below the others'. In one test each on Si, TiN and HfO₂, relaxing the slabs in RPBE at its own volume raised them by 1, 5 and 19% (up to 0.65 eV), which closed under a fifth of that difference. A second search, twice as hard and from another seed, ended over 0.05 eV a cell above or below the first in 3 of 78 plain overlayers, and in 33 of 76 rebuilt layers. Those 33 differed by a median 3% of the mean reaction energy (0.04 eV), and four by over 10%. On the same structures and one k-point, VASP differed from our DFT code by a mean 0.7% in both 173 reaction energies (0.01 eV) and 100 removal energies (0.03 eV).", "lowest_structure_in_r²SCAN+rVV10": "The added atoms lie on the surface, and break none of its back bonds.", "reaction_energies_eV (negative is downhill)": [{"reaction": "O(surface) + 2 HCl(g) → 2 Cl(surface) + H₂O(g)", "mean_from_the_starting_surface": {"r²SCAN+rVV10": -3.81, "RPBE": -2.89, "rev-vdW-DF2": -3.43, "HSE06": -3.49}, "methods_on_its_sign": "they agree", "mean_from_1_to_3_in_the_cell": {"r²SCAN+rVV10": -3.74, "RPBE": -2.83, "rev-vdW-DF2": -3.37, "HSE06": -3.42}}, {"reaction": "O(surface) + Cl₂(g) → 2 Cl(surface) + 1/2 O₂(g)", "mean_from_the_starting_surface": {"r²SCAN+rVV10": -3.24, "RPBE": -2.34, "rev-vdW-DF2": -2.73, "HSE06": -2.84}, "methods_on_its_sign": "they agree"}], "taking_off_an_atom": {"about": "The energy to take one atom of the surface into the gas, alone or with ligands from within 5 Å. PET-MAD-S ranked up to 12 unlike atoms that have enough within that reach, mostly with only their own and the nearest others, and DFT relaxed what the easiest of those left behind. That had no further search, so each value is an upper bound on its reaction's energy in this cell. A lone atom was taken from a modified site. Bonds and moves are net changes, since a like atom can drop into the hole. Only these products were tried.", "from_this_surface": [{"leaves_as": "YCl₃(g)", "its_unpaired_electrons_in_r²SCAN+rVV10": 0, "energy_eV": {"r²SCAN+rVV10": 8.69, "RPBE": 5.74, "rev-vdW-DF2": 7.97, "HSE06": 7.35}, "methods_on_the_sign": "they agree", "bonds_cut": {"Y–O": 3, "Y–Cl": 6}, "its_ligands": "It had 3 of its 3 ligands already.", "atoms_tried": 4, "largest_move_of_the_rest_Å": 0.3}]}, "the_modified_layer": {"about": "All in r²SCAN+rVV10, as means over each group. For the surface's own atoms, two numbers are the values before and after the modification. Bonds are judged by distance. A back bond joins two of the starting surface's atoms, other than H and terminal groups, and counts as broken once it's 25% longer or another atom has gone into it. ICOHP (more negative for a stronger covalent bond, and not a bond energy) and the bond order ICOBI come from our DFT code's own, still provisional projection, and compare only between bonds of the same elements. Bader's charges are left out where their basins are in doubt. Löwdin's depend on the projection, and show only trends.", "added_atoms": [{"atoms": "6 Cl, bonded to 3 Y", "height_over_those_Å": 1.8, "Bader_charge_e": -0.79, "Löwdin_charge_e": -0.35, "Cl–Y": {"length_Å": 2.842, "range_Å": [2.77, 3.06], "ICOHP_eV": -2.29, "ICOBI": 0.33}}], "lowest_and_highest_added_atom_over_the_starting_top_Å": [0.77, 0.86], "mean_distance_to_the_nearest_like_added_atom_Å": {"Cl": 3.69}, "the_surface's_atoms": [{"atoms": "9 Y, bonded to 1 Cl of the added atoms", "rise_Å": 0.03, "Bader_charge_e": [2.19, 2.21], "change_of_Löwdin_charge_e": -0.02, "back_bonds_an_atom": {"before": 5.3, "kept": 5.0, "lost_in_the_exchange": 0.3}, "kept_back_bonds": {"to": "O", "length_Å": [2.263, 2.267], "ICOHP_eV": [-3.77, -3.71], "ICOBI": [0.513, 0.498]}}, {"atoms": "3 Y, bonded to 2 Cl of the added atoms", "rise_Å": 0.1, "Bader_charge_e": [2.18, 2.2], "change_of_Löwdin_charge_e": -0.06, "back_bonds_an_atom": {"before": 5.0, "kept": 4.0, "lost_in_the_exchange": 1.0}, "kept_back_bonds": {"to": "O", "length_Å": [2.238, 2.226], "ICOHP_eV": [-3.95, -4.06], "ICOBI": [0.535, 0.547]}}, {"atoms": "1 Y, bonded to 3 Cl of the added atoms", "rise_Å": -0.31, "Bader_charge_e": [2.21, 2.15], "change_of_Löwdin_charge_e": -0.17, "back_bonds_an_atom": {"before": 6.0, "kept": 3.0, "lost_in_the_exchange": 3.0}, "kept_back_bonds": {"to": "O", "length_Å": [2.388, 2.164], "ICOHP_eV": [-2.7, -4.7], "ICOBI": [0.338, 0.659]}}], "broken_back_bonds_in_the_cell": 0}, "levels_eV": {"about": "The edges are the highest filled and lowest empty levels on the mesh, from the vacuum over the top face. The whole slab's are often states of its untreated back, so the upper half's take only levels with a third or more of their weight above about the starting slab's middle, and can jump by 1 eV or more as a level crosses that share. They are a thin slab's, which may be surface states, and aren't the bulk's ionisation energy or electron affinity.", "edges": {"r²SCAN+rVV10": {"before": {"whole_slab": [-5.7, -2.19], "upper_half": [-5.7, -2.19]}, "after": {"whole_slab": [-6.62, -3.09], "upper_half": [-6.93, -2.36]}}, "HSE06": {"before": {"whole_slab": [-6.37, -1.99], "upper_half": [-6.37, -1.99]}, "after": {"whole_slab": [-7.3, -2.93], "upper_half": [-7.63, -1.92]}}}, "rise_of_the_vacuum_level_over_the_held_atoms'_potential": {"r²SCAN+rVV10": 0.94, "RPBE": 0.94, "rev-vdW-DF2": 0.87, "HSE06": 0.96}}, "other_structures": {"others_that_r²SCAN+rVV10_relaxed_to_within_0.01_to_0.2_eV_a_cell": 1, "some_with_other_sites_or_bonds (which needn't be the next lowest)": [{"r²SCAN+rVV10_energy_above_this_one_eV_a_cell": 1.02, "added_atoms": "6 Cl bonded to 3 Y. Broken bonds of the surface's own: 2. New ones: 2."}]}, "structure": {"about": "Relaxed in r²SCAN+rVV10, in Cartesian Å, and without its 62 deepest atoms.", "cell": [[14.966, 0.0, 0.0], [-7.483, 12.961, 0.0], [0.0, 0.0, 28.0]], "added": ["Cl 1.96 11.90 10.89", "Cl -3.81 8.71 10.89", "Cl 1.83 5.31 10.89", "Cl -0.11 2.08 10.80", "Cl 5.73 11.83 10.80", "Cl -5.64 12.01 10.80"], "others": ["O 3.86 1.98 9.67", "O 11.31 2.36 9.67", "O 7.26 8.62 9.67", "O 9.39 5.24 9.53", "O 7.32 2.20 9.53", "O 5.73 5.51 9.53", "O 4.01 8.56 9.52", "O -2.08 5.20 9.52", "O -1.94 12.16 9.52", "Y 11.31 0.20 9.24", "Y 2.00 3.06 9.24", "Y 9.13 9.70 9.24", "Y 7.65 6.54 9.17", "Y 9.32 3.06 9.17", "Y 5.47 3.35 9.17", "Y 3.71 6.47 9.09", "Y -3.74 6.51 9.09", "Y 0.02 12.94 9.09", "Y 7.48 12.96 8.97", "Y 5.60 9.81 8.91", "Y -3.82 12.91 8.90", "Y -1.80 3.20 8.90", "Y -0.24 6.27 8.86", "Y 2.17 9.62 8.86", "Y -1.94 10.03 8.86", "O -1.86 7.82 8.55", "O 0.21 10.66 8.55", "O 1.64 7.44 8.55", "O 3.42 4.33 8.28", "O 9.52 7.83 8.28", "O 9.50 0.79 8.28", "O 3.79 11.15 8.25", "O 0.28 4.10 8.25", "O -4.08 10.66 8.25", "O 7.59 11.00 8.07", "O 13.21 0.88 8.07", "O 1.64 1.08 8.07", "O 7.40 6.33 7.01", "O 5.78 3.24 7.01", "O 9.27 3.38 7.01", "O 3.96 6.73 6.83", "O 11.33 6.17 6.83", "O 7.16 0.06 6.83", "O 5.49 9.46 6.68", "O 12.92 3.47 6.68", "O 4.02 0.03 6.68", "O -0.26 6.46 6.62", "O 2.01 9.51 6.62", "O -1.76 9.95 6.62", "Y 0.26 10.92 6.23", "Y 1.84 7.27 6.23", "Y -2.11 7.73 6.23", "Y 3.96 4.50 6.17", "Y 9.40 7.28 6.17", "Y 9.09 1.18 6.17"]}, "run_times": ["r²SCAN+rVV10 relaxation of the starting surface in our DFT code, with other functionals' single points (120 atoms): 1,367 s on 16 vCPUs (Intel Xeon).", "r²SCAN+rVV10 relaxations of a gas in our DFT code, with other functionals' single points, 5 runs (2 to 4 atoms): 93 to 800 s each on 8 vCPUs (AMD EPYC).", "relaxations with the treatment undone, on the learned potential PET-MAD-S (1.6): 131 s on 16 vCPUs (AMD EPYC 9755).", "HSE06 single points in our DFT code, from r²SCAN+rVV10's states (120 atoms): 60 s on one H200.", "basin hopping on the learned potentials PET-MAD-XS and PET-MAD-S (1.6), 2 runs (123 atoms): 1,134 to 1,550 s each on 16 vCPUs (AMD EPYC, Intel Xeon).", "r²SCAN+rVV10 relaxations of a coverage's candidates in our DFT code, with other functionals' single points (123 atoms): 7,198 s on 16 vCPUs (AMD EPYC 9755).", "relaxations with a learned potential, and not DFT (123 atoms): 1 s on one shared H100.", "r²SCAN+rVV10 relaxations of the surfaces that products leave behind, in our DFT code, with other functionals' single points (119 atoms): 1,952 s on 16 vCPUs (Intel Xeon).", "HSE06 single points in our DFT code, from r²SCAN+rVV10's states (123 atoms): 5,516 s on 32 vCPUs (AMD EPYC 9755)."]}